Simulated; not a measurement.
{"formula": "LiBeP", "space_group": "P4/nmm", "property": "point defect", "of": {"defect": "V on Li's site"}, "method": {"name": "DD-RSH-CAM supercell at one k-point, with the atoms held where r²SCAN left them after a search in PBEsol, and corrected for its size", "program": "Our DFT code for the hybrid's energies, with VASP 6.6.1 for the search and the defect's orbitals, our DFT code for the band gap and the permittivities, and pydefect 0.10.1 for the correction", "known_error": "Only four levels of V to Ni in semiconductors were checked, which were 0.5 eV from measured ones on average and up to 1.2. Those checks against measurement, and any on this hybrid's levels in the notes, took its energies from VASP, and weren't repeated with our DFT code's, which are used here."}, "notes": ["Charges from +4 to −2 were calculated, in a supercell of 60 atoms whose images lie 10.1 Å apart. There, at one mean-value k-point, away from Γ, VASP relaxed 39 defect structures with PBEsol, and then, with r²SCAN, the best at each charge that the defect held. A relaxation stops, often at its first step in the second functional, once it is predicted to gain under 4 meV more in the first or 8 meV in the second, and that gain is counted. One that runs out of steps may have up to 50 meV left. The size correction (after Kumagai and Oba) uses a static permittivity of 10.9 to 16.4 by axis.", "Where V has a partly filled d or f shell, its levels are less sure, since its structures and spins come from semilocal functionals, and a hybrid too can misplace such a shell.", "Only the nearest neighbours are listed, so longer bonds may be left out.", "The remaining notes are on the crystal's structure and ground state.", "The gap in r²SCAN is typically 20 to 30% too narrow, by our tests."], "values": {"host_band_gap_eV": 1.93, "stable_charges": [1, 0], "transition_levels": [{"charges": "+1/0", "above_valence_band_eV": 1.45, "below_conduction_band_eV": 0.48}]}, "structure": {"origin_choice": 2, "cell": {"a": 3.608, "c": 6.003}, "sites": [["Li", "2c", 0.25, 0.25, 0.3535], ["Be", "2a", 0.75, 0.25, 0], ["P", "2c", 0.25, 0.25, 0.783]], "relaxed_in": "r²SCAN", "starting_structure": "a measured one from the Crystallography Open Database"}, "ground_state": {"method": "r²SCAN", "program": "our DFT code", "energy_above_hull_meV_per_atom": 0, "magnetic_order": "none"}, "notes_on_the_results": {"notes": ["VASP then ran DD-RSH-CAM on five of the defect's structures and on the perfect cell, with the atoms held. Those are the states that were stable in r²SCAN or might become so, with any other spin that lay lowest in PBEsol but that neither of the two could hold, and the hybrid hasn't tested any other charge. The valence-band top is the perfect cell's highest level, moved by r²SCAN's step from its k-point to the true top, and the gap of 1.9 eV is DD-RSH-CAM's by our DFT code. DD-RSH-CAM's share of exact exchange falls from 100% at short range to 13% at long range, which is the inverse of the crystal's electronic permittivity, and is half way between at 0.4 Å. Our DFT code then ran each of VASP's DD-RSH-CAM supercells again, with its own PAW files, starting from VASP's spins, and sought no other spin. The hybrid's energies and forces, the potentials for its size corrections and the perfect cell's levels are all our DFT code's. VASP's runs give only the shapes and heights of the defect's orbitals, which decide whether a state counts, and the atoms' shares of the spin.", "As the Fermi level rises through the gap, the defect's charge goes from +1 to 0. (+1/0) lies 1.45 eV above the valence-band top and 0.48 eV below the conduction-band bottom. No negative state was found to be stable in the gap (though the crossing (0/−1) lies only 0.36 eV inside the conduction band).", "Counting from the valence-band top, the study from r²SCAN's energies, in HSE06's gap of 1.8 eV, has (+1/0) at 1.14 eV. That puts (+1/0) 0.63 eV below HSE06's conduction-band bottom.", "At a charge of +1, with three unpaired electrons and 96% of the atoms' spin on one V, it has 4 Be at 2.58 Å, 6 P at 2.61 to 2.94 Å and 4 Li at 3.30 Å, where Li had 5 P at 2.58 to 2.68 Å, 4 Be at 2.79 Å and 4 Li at 3.10 Å, and lies 0.4 Å off the site. At a charge of 0, with four unpaired electrons and 93% of the atoms' spin on one V, it has 5 P at 2.65 Å, 4 Be at 2.70 Å and 4 Li at 3.13 Å, where Li had 5 P at 2.58 to 2.68 Å, 4 Be at 2.79 Å and 4 Li at 3.10 Å.", "In DD-RSH-CAM some of the charge is in a band at a charge of +4 and +2, so those are left out."]}, "run_times": {"this_property": ["Our DFT code, r²SCAN DFPT permittivity and Born charges with their ground state (6 atoms, 192 k-points, 1,152-point k-mesh for the density and further k-points of its own for the field's response): 75 s on 4 vCPUs (AMD EPYC 7R43).", "Our DFT code, RPA@r²SCAN dielectric matrix at one q-point with its ground state (6 atoms, 8 k-points, 702 empty bands, 150 eV screening cutoff): 10 s on 4 vCPUs (Intel Xeon).", "Our DFT code, DD-RSH-CAM single point (6 atoms, 128 k-points): 13 s on 16 vCPUs (Intel Xeon).", "Our DFT code, DD-RSH-CAM's screened stand-in single point with band energies (6 atoms, 128 k-points, bands at 3 k-points): 25 s on 16 vCPUs (Intel Xeon).", "Our DFT code, r²SCAN single point (6 atoms, 128 k-points): 7 s on 4 vCPUs (Intel Xeon Platinum 8259CL).", "Our DFT code, HSE06 single point with band energies (6 atoms, 128 k-points, bands at 3 k-points): 17 s on 16 vCPUs (AMD EPYC).", "Our DFT code, r²SCAN single point with band energies (6 atoms, 216 k-points, bands at 4 k-points): 5 s on 4 vCPUs (AMD EPYC).", "Our DFT code, r²SCAN DFPT Γ-point phonons, permittivity and Born charges with their ground state (6 atoms, 192 k-points, 600-point k-mesh for the density and further k-points of its own for the field's response): 35 s on 4 vCPUs (AMD EPYC).", "pydefect, finite-size charge corrections, 50 runs: 2 to 4 s each on 4 vCPUs, summing to 1.7 min.", "Our DFT code, DD-RSH-CAM single point of a supercell, 6 runs (60 atoms, 1 k-point): from 1.8 min to 6.5 min (spin-polarised) on 4 vCPUs (Intel Xeon), summing to 24 min.", "Its runs, timed or not, include those on the perfect crystal, and the semilocal search for the defect's structures."]}}